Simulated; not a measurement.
{"formula": "Mn2NiSi", "space_group": "I-4m2", "property": "Bader charges", "method": {"name": "r²SCAN, with Bader's analysis of the density", "program": "our DFT code", "known_error": "In our tests on over 100 crystals, our DFT code's and VASP's mean charges of an element differed by 0.01 e in the median, and by about 0.3 e at most, in perchlorates, where our DFT code's match a calculation with all the electrons."}, "notes": ["Sites are numbered by element in the order of the structure's list, and are given only where an element's atoms differ by 0.05 e or more.", "A Bader charge is not an oxidation state: in a salt it's usually smaller, and in an alloy it also counts how the atoms share the space.", "Our own script averages the atoms' charges, and gives any maximum of the density on a bond between two like atoms of a non-metal or metalloid to those atoms.", "Electrons between the atoms, as in an electride, count as an atom's unless the density has a maximum there.", "The remaining notes are on the crystal's structure and ground state.", "r²SCAN can give a metal moments that are too large, or that the real one lacks, and can choose the wrong order.", "r²SCAN's large moments on Mn made several metals' volumes over 5% too large in our tests."], "structure": {"cell": {"a": 3.805, "c": 6.662}, "sites": [["Mn", "2a", 0, 0, 0], ["Mn", "2c", 0, 0.5, 0.25], ["Ni", "2b", 0, 0, 0.5], ["Si", "2d", 0, 0.5, 0.75]], "relaxed_in": "r²SCAN", "starting_structure": "a calculated one from the Alexandria database"}, "values": {"mean_charges_e": {"Mn": 0.43, "Ni": -0.42, "Si": -0.43}, "charges_of_unlike_sites_e": {"Mn1": 0.36, "Mn2": 0.5}, "mean_basin_volumes_Å3": {"Mn": 10.8, "Ni": 12.1, "Si": 14.4}}, "ground_state": {"method": "r²SCAN", "program": "our DFT code", "energy_above_hull_meV_per_atom": 117, "magnetic_order": "ferrimagnetic"}, "run_times": {"this_property": ["Our DFT code, r²SCAN single point with Bader charges (4 atoms, 4,608 k-points, spin-polarised): 1.9 min on 4 vCPUs (Intel Xeon)."]}}